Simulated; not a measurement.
{"formula": "Sr2RhAg2", "space_group": "C2/m", "property": "orbital make-up of the electronic states", "method": {"name": "r²SCAN, with Löwdin's projections of the states", "program": "our DFT code", "known_error": "In our tests on 61 crystals, our DFT code and VASP agreed within 0.05 eV on a centre and 1 point on a share nine times in ten, but another choice of orbitals often changes a share by 10 to 60% of itself, and typically moves a centre by 0.1 eV, or by 0.3 for an early metal's d and 0.7 for a metal's p."}, "notes": ["Our DFT code projects the states on free atoms' orbitals, made orthogonal by Löwdin's method, and our own script averages over energy, so counts and shares are approximate.", "A shell's centre is the mean energy of the middle 80% of its filled states, over all its element's atoms, and its marks are the means around their 10% and 90% points. Its count includes its share of the bonds, so a formally empty shell has one too.", "Energies are from the Fermi level, and states are counted down to −12 eV. A shell may have gaps between its marks, so its centre is a mean and needn't be a level. Weight in a distant band can pull a mark far out, and the centre too.", "Densities of states are of both spins, and are converged to about 5%, except beside narrow peaks and in dips. Those at the Fermi level are averaged over about 0.1 eV, so beside a steep edge they take in its tail.", "The rest of the states lies in shells that aren't named, such as most elements' outer s, or in no orbital, as between the atoms. Most metals' empty p shells aren't projected on, so their neighbours' counts and shares take in part of that weight.", "The empty d shell of Sr is projected on for the shares, and not for the counts.", "The d shell of Sr is wide enough to take in part of the neighbours' states, so its weight at the Fermi level can be too high."], "values": {"filled_shells": {"Rh 4d": {"electrons_per_atom": 9.0, "centre_eV": -1.35, "lower_mark_eV": -3.0, "upper_mark_eV": -0.7}, "Ag 4d": {"electrons_per_atom": 9.9, "centre_eV": -4.83, "lower_mark_eV": -5.4, "upper_mark_eV": -4.0}}, "states_at_the_fermi_level_per_eV_per_atom": 0.41, "mean_states_per_eV_per_atom_in_ranges_from_the_fermi_level": {"−1.5 to 0 eV": 1.12, "−0.3 to 0 eV": 0.31, "0 to 0.3 eV": 0.47, "0 to 1.5 eV": 0.54}, "shares_at_the_fermi_level_percent": {"Sr 4d": 35, "Rh 4d": 24, "Ag 4d": 4, "the rest": 36}, "states_at_the_fermi_level_per_eV_per_atom_of_its_element": {"Sr 4d": 0.37, "Rh 4d": 0.5, "Ag 4d": 0.044}}, "structure": {"cell": {"a": 11.202, "b": 4.334, "c": 11.739, "beta": 112.54}, "sites": [["Sr", "4i", 0.0052, 0, 0.1609], ["Sr", "4i", 0.194, 0, 0.6284], ["Rh", "4i", 0.3108, 0, 0.1898], ["Ag", "4i", 0.307, 0, 0.9502], ["Ag", "4i", 0.4725, 0, 0.6069]], "relaxed_in": "r²SCAN", "starting_structure": "a calculated one from the Alexandria database"}, "ground_state": {"method": "r²SCAN", "program": "our DFT code", "energy_above_hull_meV_per_atom": 81, "magnetic_order": "none"}, "notes_on_the_results": {"notes": ["Within 1.5 eV of the Fermi level the density of states, per eV and atom and averaged over about 0.1 eV, is highest (2.26) at −1.25 eV. It stays above half of that from −1.78 to −0.83 eV, which reaches beyond those 1.5 eV. Within 1.5 eV of the Fermi level it is lowest (0.28) at −0.20 eV."]}, "run_times": {"this_property": ["Our DFT code, r²SCAN single point with density of states, 2 runs (10 atoms, 9×9×9 k-mesh, 17×17×17 k-mesh for the density of states): 4.2 to 5.5 min each on 16 vCPUs (Intel Xeon).", "Of these, the runs added for the analysis of the shells (methods run: r²SCAN) used 67 vCPU-minutes.", "Of these, the runs added for the analysis of the Fermi level (methods run: r²SCAN) used 88 vCPU-minutes.", "A calculation may also rest on runs that weren't added for it."]}}